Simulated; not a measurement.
{"formula": "Ni5HfO4(BO3)2", "space_group": "Pnma", "property": "magnetic ground state among collinear orders", "method": {"name": "r²SCAN+U (U = 2.4 eV on Ni)", "program": "dft", "known_error": "On oxides and halides with a U in our tests, it told rightly whether a magnet has a net moment or is an antiferromagnet in 158 of 184, missed measured ordered moments by 0.3 μB on average, and gave an order to 10 of 11 that really have none. Its competing phases and elements may have used any of our builds. Put on one zero, their energies agreed within 0.13 meV per atom in nine of ten, but about one magnetic run in fifty ended in another state."}, "notes": ["The moments are spins alone, and a site's is that within a sphere whose radius is about 0.4 of its atom's shortest bond.", "A label such as Ni1 counts that element's sites, in the structure's order.", "The values with spin–orbit coupling rest on a further run, with no atom moved and the spins started along c. All the others leave it out.", "In our tests on oxides of divalent Mn or Ni, the gap in r²SCAN with a U was mostly too narrow, by up to 1.8 eV."], "caution": "Some of these results are doubtful; see the notes after them.", "structure": {"cell": {"a": 9.326, "b": 6.115, "c": 12.332}, "sites": [["Ni", "4a", 0, 0, 0], ["Ni", "4c", 0.0068, 0.25, 0.4977], ["Ni", "4c", 0.2619, 0.25, 0.386], ["Ni", "8d", 0.0009, 0.5056, 0.7169], ["Hf", "4c", 0.2397, 0.25, 0.8833], ["B", "4c", 0.2274, 0.25, 0.1439], ["B", "4c", 0.2772, 0.25, 0.6352], ["O", "4c", 0.1298, 0.25, 0.6401], ["O", "4c", 0.1517, 0.25, 0.2392], ["O", "4c", 0.1533, 0.25, 0.0451], ["O", "4c", 0.3521, 0.25, 0.7335], ["O", "4c", 0.3534, 0.25, 0.5399], ["O", "4c", 0.3752, 0.25, 0.1428], ["O", "8d", 0.1019, 0.4984, 0.8559], ["O", "8d", 0.1116, 0.5054, 0.4239]], "relaxed_in": "r²SCAN+U (U = 2.4 eV on Ni)", "starting_structure": "a measured one from the Crystallography Open Database"}, "values": {"magnetic_order": "antiferromagnetic", "kind_of_order_is_decided_in_this_method": true, "net_moment_μB_per_formula_unit": 0.0, "site_moments_μB": {"Ni1": [1.7, -1.7], "Ni2": [1.69, -1.69], "Ni3": [1.68, -1.68], "Ni4": [1.68, -1.68], "O1": [0.07, -0.07], "O3": [0.05, -0.05], "O4": [0.05, -0.05], "O5": [0.08, -0.08], "O6": [0.08, -0.08], "O7": [0.11, -0.11], "O8": [0.08, -0.08]}, "with_spin_orbit": {"sizes_of_spin_moments_μB": {"Ni": 1.68}}, "without_it_on_the_same_k_points": {"sizes_of_spin_moments_μB": {"Ni": 1.69}}, "list_of_orders": [{"order": "the ground state's order (spins opposed in all of the Ni2–Ni3 pairs at 2.75 Å, none of the Ni4–Ni4 pairs at 2.99 Å, none of the Ni1–Ni3 pairs at 3.04 Å, none of the Ni2–Ni4 pairs at 3.04 Å, none of the Ni3–Ni4 pairs at 3.39 Å and all of the Ni2–Ni3 pairs at 4.21 Å)", "energy_meV_per_magnetic_atom": -15.6}, {"order": "spins opposed in all of the Ni2–Ni3 pairs at 2.75 Å, none of the Ni4–Ni4 pairs at 2.99 Å, none of the Ni1–Ni3 pairs at 3.04 Å, none of the Ni2–Ni4 pairs at 3.04 Å, all of the Ni3–Ni4 pairs at 3.39 Å and all of the Ni2–Ni3 pairs at 4.21 Å", "energy_meV_per_magnetic_atom": -14.5}, {"order": "spins opposed in all of the Ni2–Ni3 pairs at 2.75 Å, none of the Ni4–Ni4 pairs at 2.99 Å, half of the Ni1–Ni3 pairs at 3.04 Å, none of the Ni2–Ni4 pairs at 3.04 Å, none of the Ni3–Ni4 pairs at 3.39 Å and all of the Ni2–Ni3 pairs at 4.21 Å", "energy_meV_per_magnetic_atom": -13.7}, {"order": "parallel spins", "energy_meV_per_magnetic_atom": 0}]}, "ground_state": {"method": "r²SCAN+U", "program": "dft", "energy_above_hull_meV_per_atom": 0}, "notes_on_the_results": {"notes": ["By their coarse meshes of k-points, the list's energies can be several meV off.", "Spins are opposed in all of the Ni2–Ni3 pairs at 2.75 Å and in none of the Ni4–Ni4 pairs at 2.99 Å. The pairs that O bridges at over 140° are Ni–O–Ni at 4.21 Å (164°), all opposed.", "This is the lowest state found from 86 collinear starts. The list's distances and energies, per Ni, are from rougher runs with fewer k-points, on the structure relaxed from parallel spins. With the full k-points, and relaxed only where that promised a gain, this state lies 15.6 meV per Ni below parallel spins. Relaxing this order promised next to no gain, so its structure is the one to which the parallel start relaxed. The list leaves out further states, from −13.5 up."]}}